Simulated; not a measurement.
{"formula": "BaCuSi2P3", "space_group": "P2_1/m", "property": "Bader charges", "method": {"name": "r²SCAN, with Bader's analysis of the density", "program": "our DFT code", "known_error": "In our tests on over 100 crystals, our DFT code's and VASP's mean charges of an element differed by 0.01 e in the median, and by about 0.3 e at most, in perchlorates, where our DFT code's match a calculation with all the electrons."}, "notes": ["A Bader charge is not an oxidation state: in a salt it's usually smaller, and in an alloy it also counts how the atoms share the space.", "Our own script averages the atoms' charges, and gives any maximum of the density on a bond between two like atoms of a non-metal or metalloid to those atoms."], "structure": {"cell": {"a": 4.555, "b": 10.197, "c": 6.967, "beta": 109.19}, "sites": [["Ba", "2e", 0.2214, 0.25, 0.0086], ["Cu", "2e", 0.4155, 0.25, 0.5961], ["Si", "4f", 0.2312, 0.5591, 0.5275], ["P", "2e", 0.9151, 0.25, 0.3684], ["P", "4f", 0.3785, 0.5539, 0.2465]], "relaxed_in": "r²SCAN", "starting_structure": "a calculated one from the Open Quantum Materials Database"}, "values": {"mean_charges_e": {"Ba": 1.45, "Cu": 0.19, "Si": 1.52, "P": -1.56}, "mean_basin_volumes_Å3": {"Ba": 27.4, "Cu": 14.4, "Si": 10.8, "P": 29.8}}, "ground_state": {"method": "r²SCAN", "program": "our DFT code", "energy_above_hull_meV_per_atom": 9, "magnetic_order": "none"}, "notes_on_the_results": {"notes": ["The remaining notes are on the crystal's structure and ground state.", "At its size, the gap in r²SCAN is typically 20 to 40% too narrow, by our tests, and can be under half the real one."]}, "run_times": {"this_property": ["Our DFT code, r²SCAN single point with Bader charges (14 atoms, 144 k-points): 13 s on 16 vCPUs (AMD EPYC)."]}}